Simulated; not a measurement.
{"formula": "SrNi2Si3", "space_group": "Cmcm", "property": "plasma frequency and Fermi velocity", "method": {"name": "r²SCAN", "program": "The DFT code and BoltzTraP2 26.3.1", "known_error": "In our tests on 28 metals, its plasma frequencies missed the measured ones by 13% in the median and were mostly too high, most of all in the magnets Fe and FeSn, at 1.7 and 2.6 times the measured."}, "notes": ["BoltzTraP2 interpolated the bands from 539 irreducible k-points. The sums over the Fermi surface are at 300 K, without spin–orbit coupling. The plasma frequency is Drude's, unscreened. All electrons are taken to have one mean free path λ, which isn't calculated. Correlations that make electrons heavier are left out."], "values": {"plasma_frequency_eV": 2.24, "rms_fermi_velocity_1e5_m_per_s": 3.87, "resistivity_times_mean_free_path_1e-16_ohm_m2": 40.9, "lowest_plasma_frequency_eV": 1.72, "highest_plasma_frequency_eV": 2.59, "resistivity_times_mean_free_path_along_best_axis_1e-16_ohm_m2": 30.6, "resistivity_times_mean_free_path_along_worst_axis_1e-16_ohm_m2": 58.4}, "structure": {"cell": {"a": 9.947, "b": 7.438, "c": 4.949}, "sites": [["Sr", "4c", 0, 0.1496, 0.25], ["Ni", "8e", 0.3094, 0, 0], ["Si", "4c", 0, 0.5829, 0.25], ["Si", "8g", 0.1978, 0.7791, 0.25]], "relaxed_in": "r²SCAN", "starting_structure": "a calculated one from the Alexandria database"}, "ground_state": {"method": "r²SCAN", "program": "dft", "energy_above_hull_meV_per_atom": 47, "magnetic_order": "none"}, "notes_on_the_results": {"notes": ["The plasma frequency is 2.59 eV along a, 2.33 along c and 1.72 along b, with a root mean square of 2.24. On their own k-mesh, these sums have 0.20 states per eV and atom at the Fermi level.", "The resistivity times λ is 30.6 × 10⁻¹⁶ Ω m² along a, 42.5 along c and 58.4 along b, with a harmonic mean of 40.9."]}, "run_times": {"this_property": ["r²SCAN single point with band energies, 5 runs (12 atoms, 240 k-points): from 9 s (bands at 80 k-points) to 23 s (bands at 320 k-points) on 16 vCPUs (AMD EPYC), summing to 81 s.", "BoltzTraP2, band interpolation and Boltzmann transport, 3 runs (12 atoms, 5 bands): from 4 s (80 irreducible k-points) to 5 s (539 irreducible k-points) on 4 vCPUs (AMD EPYC), summing to 13 s.", "Together these used 22 vCPU-minutes."]}}